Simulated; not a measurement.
{"formula": "Ca2RhSn8", "space_group": "P4/mmm", "property": "Mössbauer parameters", "of": {"nucleus": "119Sn"}, "method": {"name": "r²SCAN", "program": "dft", "known_error": "In our tests its isomer shifts missed 27 measured ones by 0.12 mm/s on average, and its splittings were typically a quarter off, and too large for tin(II)."}, "notes": ["The parameters are for atoms at rest. Velocities are for the γ ray of 23.87 keV. The splitting has the sign of eQVzz, for the excited level's tabulated quadrupole moment Q of −132 mb (Stone, IAEA, INDC(NDS)-0833, 2021). A site's number counts its element's sites in the structure's order.", "The isomer shift is against CaSnO₃ or SnO₂, from the density at the nucleus by a straight line that is fitted to the measured shifts of 27 sites. How well it ranks similar crystals hasn't been tested.", "Spin–orbit coupling is left out, which can move the gradients at and beside Sn. In our tests it moved some heavy elements' by next to nothing, and Bi's in Bi₂Se₃ by over half.", "The remaining notes are on the crystal's structure and ground state.", "r²SCAN puts grey tin, the reference for Sn, about 0.1 eV per atom too far below white tin, the metal (against the real difference in Mehl et al., arXiv:2010.07168). So a metal's formation energy can be about 0.1 eV too high for each Sn atom, as our fit to measured intermetallics also finds, with a wide scatter. That changes its energy above the hull only where elemental Sn is a competing phase."], "structure": {"cell": {"a": 4.697, "c": 12.523}, "sites": [["Ca", "2g", 0, 0, 0.3063], ["Rh", "1a", 0, 0, 0], ["Sn", "2e", 0, 0.5, 0.5], ["Sn", "2h", 0.5, 0.5, 0.3044], ["Sn", "4i", 0, 0.5, 0.1205]], "relaxed_in": "r²SCAN", "starting_structure": "a calculated one from the Alexandria database"}, "values": {"sites": {"Sn1": {"isomer_shift_mm_per_s": 2.57, "quadrupole_splitting_mm_per_s": -0.94, "Vzz_1e21_V_per_m2": 11.3, "asymmetry": 0.08, "Vzz_axis": "at right angles to c"}, "Sn2": {"isomer_shift_mm_per_s": 2.62, "quadrupole_splitting_mm_per_s": -1.06, "Vzz_1e21_V_per_m2": 12.8, "asymmetry": 0, "Vzz_axis": "along c"}, "Sn3": {"isomer_shift_mm_per_s": 2.31, "quadrupole_splitting_mm_per_s": -1.35, "Vzz_1e21_V_per_m2": 16.2, "asymmetry": 0.19, "Vzz_axis": "at right angles to c"}}, "mean_isomer_shift_mm_per_s": 2.45}, "ground_state": {"method": "r²SCAN", "program": "dft", "energy_above_hull_meV_per_atom": 68, "magnetic_order": "none"}, "notes_on_the_results": {"notes": ["By Löwdin's projections, Sn1's valence shell holds 1.58 s and 2.55 p electrons, of which the p orbital along the axis of Vzz holds 0.73 electrons, and the two across it 0.91 each on average; Sn2's valence shell holds 1.58 s and 2.56 p electrons, of which the p orbital along the axis of Vzz holds 0.73 electrons, and the two across it 0.91 each on average; Sn3's valence shell holds 1.49 s and 2.54 p electrons, of which the p orbital along the axis of Vzz holds 0.74 electrons, and the two across it 0.90 each on average. These counts move charge from anions to cations, so they compare only between sites with like neighbours, and to about 0.03 electron. In our tests an imbalance of under 0.2 electron followed the gradient poorly. In a few test crystals an s electron was worth about +3.6 mm/s of shift, and a p electron −0.4."]}, "run_times": {"this_property": ["r²SCAN single point with electric field gradients (11 atoms, 726 k-points): 11 s on 16 vCPUs (AMD EPYC).", "r²SCAN single point with electric field gradients (11 atoms, 324 k-points): 23 s on 4 vCPUs (AMD EPYC).", "r²SCAN single point (11 atoms, 324 k-points): 31 s on 4 vCPUs (AMD EPYC).", "Together these used 6.5 vCPU-minutes."]}}